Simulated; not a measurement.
{"formula": "Na3AlH6", "space_group": "Fm-3m", "property": "electronic permittivity and Born charges", "method": {"name": "HSE06 perturbation theory, with the ions held, on the structure from r²SCAN", "program": "dft", "known_error": "In our tests of HSE06 on 19 crystals without moments, the electronic permittivity was typically 2% from the measured one, and at worst 35% too low."}, "notes": ["The indices and the reflectance, at normal incidence, hold well below the gap and above the vibrations, and the polarisability is by Clausius and Mossotti's relation.", "Tensors have x along a and y in the plane of a and b, and a Born tensor is that of the atom at its site's listed position, with a row for each direction of the field. An element's sites are numbered in the structure's order.", "The remaining notes are on the crystal's structure and ground state.", "The gap in r²SCAN is typically 20 to 30% too narrow, by our tests."], "caution": "Some of these results are doubtful; see the notes after them.", "structure": {"cell": {"a": 7.686}, "sites": [["Na", "4a", 0, 0, 0], ["Na", "8c", 0.25, 0.25, 0.25], ["Al", "4b", 0.5, 0.5, 0.5], ["H", "24e", 0.2742, 0, 0]], "relaxed_in": "r²SCAN", "starting_structure": "a calculated one from the Materials Cloud three-dimensional crystals database, as copied in the data set Massive Atomic Diversity"}, "values": {"electronic_permittivity": 3.02, "refractive_index": 1.74, "principal_refractive_indices": [1.738, 1.738, 1.738], "birefringence": 0.0, "reflectance_below_the_gap": 0.073, "electronic_polarisability_Å3_per_formula_unit": 10.9, "electronic_permittivity_tensor": [[3.02, 0, 0], [0, 3.02, 0], [0, 0, 3.02]], "born_charges_e": [{"site": "Na1", "mean": 0.93}, {"site": "Na2", "mean": 1.16}, {"site": "Al", "mean": 1.92}, {"site": "H", "mean": -0.86, "tensor": [[-1.15, 0, 0], [0, -0.72, 0], [0, 0, -0.72]]}]}, "ground_state": {"method": "r²SCAN", "program": "dft", "energy_above_hull_meV_per_atom": 34, "magnetic_order": "none"}, "notes_on_the_results": {"notes": ["The structure's stability wasn't tested in HSE06. In r²SCAN a vibration at Γ is imaginary, at 458i cm⁻¹.", "The remaining notes are on the crystal's structure and ground state.", "The crystal lies 34 meV per atom above another structure of this formula, a measured one (COD 1521855) in space group P2_1/c."]}, "run_times": {"this_property": ["HSE06 single point (10 atoms, 3×3×3 k-mesh): 4 s on 16 vCPUs (Intel Xeon).", "HSE06 DFPT permittivity and Born charges with their ground state (10 atoms, 3×3×3 k-mesh, further k-points of its own for the field's response): 13 s on 16 vCPUs (Intel Xeon).", "Together these used 4.5 vCPU-minutes."]}}